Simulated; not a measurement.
{"formula": "Ag2HgSiTeSe3", "space_group": "Cm", "property": "surface energy and band edges", "of": {"face": "(1 1 -1)", "terminations": ["half a plane of Hg, with Se at 0.59 Å beneath it as cut", "half a plane of Hg, with Se at 1.01 Å beneath it as cut"]}, "method": {"name": "r²SCAN+rVV10 on a slab", "program": "dft"}, "notes": ["The cut leaves half of one plane on each side, and a face that ends in a whole plane can have very different values.", "The cut breaks 5.0 Ag–Se (2.60 to 2.67 Å), 3.7 Hg–Se (2.73 to 2.80 Å) and 1.2 Hg–Te (2.75 Å) bonds per nm², for the two new faces together.", "The slab's two sides differ, so its energy and stress are their means, and any pair of numbers is in the order of the terminations.", "The slab is bare and stoichiometric. A learned potential (PET-OMat) chose its cut and starting positions, from which r²SCAN+rVV10 relaxed it, with its middle held.", "The values leave out spin–orbit coupling.", "The remaining notes are on the crystal's structure and ground state.", "r²SCAN+rVV10 puts Cu's and Ag's filled d levels too high, so such a compound's gap is typically 0.6 to 1.1 eV too narrow, and can close."], "caution": "Some of these results are doubtful; see the notes after them.", "structure": {"cell": {"a": 8.509, "b": 8.251, "c": 7.282, "beta": 124.3}, "sites": [["Ag", "4b", 0, 0.2202, 0], ["Hg", "2a", 0.4348, 0, 0.4897], ["Si", "2a", 0.9454, 0, 0.4789], ["Te", "2a", 0.3035, 0, 0.7594], ["Se", "2a", 0.828, 0, 0.6915], ["Se", "4b", 0.3619, 0.2784, 0.2511]], "relaxed_in": "r²SCAN+rVV10", "starting_structure": "a calculated one from the Open Quantum Materials Database", "slab": {"atoms": 48, "thickness_A": 15.8, "surface_cell": {"a": 7.3, "b": 11.32, "gamma": 104.3}}}, "values": {"mean_surface_energy_J_per_m2": null, "ionisation_energy_eV": null, "electron_affinity_eV": null}, "ground_state": {"method": "r²SCAN+rVV10", "program": "dft", "energy_above_hull_meV_per_atom": 51, "magnetic_order": "none"}, "notes_on_the_results": {"notes": ["More than 3.5 Å below the face, neighbouring atoms move 0.7 Å against each other as the slab relaxes, so it may no longer be a piece of this crystal. So its figures are unreliable, and none is given as a value.", "The remaining notes are on the crystal's structure and ground state.", "The crystal's relaxation moved far from the starting structure."], "on_the_method": {"known_error": "None applies, since it gives no value."}}, "run_times": {"this_property": ["The learned potential PET-OMat, first guess at the structure, which DFT may not use (8 atoms): 10 s on 4 vCPUs (AMD EPYC).", "The learned potential PET-OMat, screening and relaxations of candidate slabs, 4 runs (at most 128 atoms): from 88 s (1 face) to 6.7 min (13 faces) on 16 vCPUs (AMD EPYC), summing to 12 min.", "r²SCAN+rVV10 single point, 26 runs: from 21 s (16 atoms, 84 k-points) to 4.1 min (64 atoms, 40 k-points, cell with vacuum) on 16 vCPUs, summing to 43 min.", "r²SCAN+rVV10 single point, 2 runs (8 atoms): 20 s (150 k-points) and 37 s (165 k-points) on 4 vCPUs (AMD EPYC).", "r²SCAN+rVV10 relaxation in a fixed cell, 7 runs (8 k-points, cell with vacuum): from 50 s (32 atoms, 8 steps) to 4.7 min (64 atoms, 14 steps) on 16 vCPUs (AMD EPYC), summing to 16 min.", "r²SCAN+rVV10 single point with band energies, 3 runs (cell with vacuum): from 1.9 min (48 atoms, 15 k-points, bands at 22 k-points) to 3.5 min (64 atoms, 12 k-points, bands at 17 k-points) on 16 vCPUs (AMD EPYC), summing to 8.8 min.", "r²SCAN+rVV10 single point with band energies, 2 runs (8 atoms, bands at 1 k-point): 12 s (75 k-points) and 17 s (100 k-points) on 4 vCPUs (AMD EPYC).", "HSE06 single point with band energies, 2 runs (8 atoms, 75 k-points, bands at 5 k-points): 33 to 56 s each on 16 vCPUs.", "HSE06 single point (8 atoms, 75 k-points): 77 s on 16 vCPUs (Intel Xeon).", "Together these used 22 vCPU-hours.", "These runs were for 7 cuts of its faces together."]}}